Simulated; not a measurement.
{"formula": "EuS", "space_group": "Fm-3m", "property": "sound speeds, the Debye temperature, and rough estimates of the thermal conductivity", "method": {"name": "Christoffel's equation for sound, starting from the crystal as relaxed in r²SCAN+rVV10", "program": "dft", "run_in": "r²SCAN+rVV10", "by_quantity": ["Debye temperature, longitudinal speed of sound, transverse speed of sound: r²SCAN+rVV10, from the elastic constants"], "in_general": "The elastic constants, from strained cells in the ground state's own method, give the speeds and the Debye temperature. Cahill's model gives the conductivity of a glass, and Slack's formula a rough one for the crystal, with no scattering calculated and the anharmonicity guessed from Poisson's ratio. In our test on 51 measured crystals, with r²SCAN's elastic constants, Slack's was typically off by a factor of 2.6, either way. The ground state's own program gives the stresses. Our own scripts fit the elastic constants to them, and apply the published formulas.", "caveats": ["The ground state's runs didn't search the filling of the open d or f shell, so a state of lower energy, perhaps with a gap, may have been missed."]}, "values": {"longitudinal_sound_speed_of_a_polycrystal_in_km/s": 4.31, "shear_sound_speed_of_a_polycrystal_in_km/s": 2.63, "Debye_mean_of_the_sound_speeds_in_km/s": 2.85, "highest_sound_speed_in_any_direction_in_km/s": 4.98, "lowest_sound_speed_in_any_direction_in_km/s": 2.2, "acoustic_impedance_of_a_polycrystal_in_MRayl": 26.5, "Debye_temperature_from_the_elastic_constants_in_K": 291, "least_lattice_thermal_conductivity_at_300_K_by_Cahill's_model_in_W/(m_K)": 0.59, "lattice_thermal_conductivity_at_300_K_by_Slack's_formula_in_W/(m_K)": null}, "structure": {"cell": {"a": 5.835}, "sites": [["Eu", "4a", 0, 0, 0], ["S", "4b", 0.5, 0.5, 0.5]], "relaxed_in": "r²SCAN+rVV10", "starting_structure": "a measured one from the Crystallography Open Database"}, "notes_on_the_results": {"notes": ["Sound, from the elastic constants by the DFT code's r²SCAN+rVV10: in a polycrystal 4.31 km/s lengthwise and 2.63 in shear, from a bulk modulus of 57.3 GPa, a shear modulus of 42.7 GPa and a density of 6.15 g/cm³. Its acoustic impedance is 26.5 MRayl.", "The three waves' speeds in km/s are 4.98, 2.20 and 2.20 along a. Over all directions they range from 2.20 to 4.98.", "Debye temperature: 291 K, from a mean speed of 2.85 km/s, which is over the single crystal's directions and weights the slowest waves most.", "Cahill's model gives 0.59 W/(m K) at 300 K for the conductivity that its lattice would have as a glass, which is roughly the least that it could have.", "In r²SCAN+rVV10 it is a metal, whose electrons carry and scatter heat, so Slack's estimate is left out."]}, "run_times": {"this_calculation": ["r²SCAN+rVV10 relaxation in a fixed cell for the elastic constants, 3 runs (2 atoms, 20×20×20 k-mesh, spin-polarised, 1 step): 31 s to 2.5 min each on 16 vCPUs (Intel Xeon), summing to 5.5 min."]}}